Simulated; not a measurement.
{"formula": "YOs2", "space_group": "P6_3/mmc", "property": "relaxed structure and ground state", "method": {"name": "PBEsol", "program": "VASP 6.6.1", "in_general": "The crystal is relaxed with density functional theory in VASP, a plane-wave PAW code, using PBEsol, a GGA functional, with spin. DFT starts from a learned potential's guess (PET-MAD or PET-OMat) where that lies near the starting structure, and from the starting structure too where the guess goes far. A few collinear magnetic orders are tried wherever a moment survives, and the relaxation keeps the starting symmetry unless such an order lowers it. All this is at 0 K, for perfectly ordered crystals, without zero-point energy, spin–orbit coupling, a Hubbard U or long-range dispersion forces. VASP gives the energies, forces and stresses, and our own optimiser moves the atoms and the cell, with the stress corrected for the finite cutoff."}, "structure": {"cell": {"a": 5.263, "c": 8.777}, "sites": [["Y", "4f", "1/3", "2/3", 0.0661], ["Os", "2a", 0, 0, 0], ["Os", "6h", 0.8286, 0.6572, 0.25]], "relaxed_in": "PBEsol", "starting_structure": "a calculated one from the Materials Project", "before_relaxation": {"space_group": "P6_3/mmc", "cell": {"a": 5.278, "c": 8.931}, "sites": [["Y", "4f", "1/3", "2/3", 0.0657], ["Os", "2a", 0, 0, 0], ["Os", "6h", 0.8288, 0.6576, 0.25]]}}, "values": {"volume_Å3_per_atom": 17.54, "density_g_per_cm3": 14.81, "formation_energy_eV_per_atom": -0.28, "band_gap_eV": 0.0, "magnetic_order": "none"}, "notes_on_the_results": {"notes": ["Relaxed YOs₂: space group P6_3/mmc, 12 atoms in the primitive cell, 17.54 Å³ per atom, 14.81 g/cm³", "Neighbours: Y has 12 Os (9 at 3.09 and 3 at 3.14 Å) and 4 Y (1 at 3.23 and 3 at 3.25 Å). Os1 has 6 Os at 2.69 Å and 6 Y at 3.09 Å [icosahedron]. Os2 has 6 Os (2 at 2.56, 2 at 2.69 and 2 at 2.71 Å) and 6 Y (4 at 3.09 and 2 at 3.14 Å) [icosahedron].", "Formation energy: −0.280 eV per atom, from hcp Y (space group P6_3/mmc) and hcp Os (space group P6_3/mmc).", "Magnetism: no moments. No lower state came from starting with parallel or opposed spins.", "Band gap (PBEsol): none, so it is a metal. The density of states at the Fermi level, averaged over about 0.1 eV, is 1.11 per eV per atom."]}, "run_times": {"this_calculation": ["VASP, PBEsol single point, 10 runs (12 atoms): from 59 s (144 k-points, light settings) to 2.2 min (144 k-points, spin-polarised, light settings) on 16 vCPUs, summing to 16 min.", "The learned potential PET-OMat, finite-difference Hessian to precondition DFT's relaxation, 2 runs (12 atoms): 9 to 10 s each on 4 vCPUs (AMD EPYC).", "VASP, PBEsol relaxation, 2 runs (12 atoms): 3.1 min (144 k-points, 4 steps) and 4.7 min (320 k-points, 5 steps) on 16 vCPUs.", "VASP, PBEsol single point with band energies (12 atoms, 320 k-points, bands at 64 k-points): 2.0 min on 16 vCPUs (Intel Xeon).", "Together these used 7.0 vCPU-hours."]}}